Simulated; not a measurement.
{"formula": "Hg3SeS2", "space_group": "Cc", "property": "phonon spectrum", "method": {"name": "harmonic phonons by finite displacements in r²SCAN+rVV10", "program": "Our DFT code for the forces and phonopy 4.13 for the interpolation, with our own scripts for the force constants and sums", "known_error": "In our tests of r²SCAN, 11 of 136 crystals with a measured structure had an imaginary mode, and in 7 crystals whose lowest mode was at 20i to 73i cm⁻¹, VASP's lay within 9 cm⁻¹ of it."}, "notes": ["The force constants are from frozen waves at 6 distinct wavevectors, on a superlattice that is at least 14 Å across.", "The k-mesh stands for a supercell 42 Å across, and not the 48 or more that we aim at in a metal, to keep within our limits on one calculation's memory and time. The softest waves were calculated again with more k-points.", "The electrons are smeared by 0.15 eV, which weakens any anomaly that comes from the Fermi surface.", "The k-points can move a metal's low modes far: in our tests a denser mesh raised one by half in one metal, and made a large imaginary one real in another.", "A negative frequency is an imaginary one.", "Wavevectors q are in the reciprocal axes of the conventional cell. After ≡ comes the shortest equivalent one.", "The values leave out spin–orbit coupling."], "caution": "Some of these results are doubtful; see the notes after them.", "structure": {"cell": {"a": 7.319, "b": 12.686, "c": 7.314, "beta": 109.46}, "sites": [["Hg", "4a", 0, 0.0821, 0], ["Hg", "4a", 0.0131, 0.2441, 0.5035], ["Hg", "4a", 0.0138, 0.4093, 0.0145], ["Se", "4a", 0.3844, 0.0843, 0.1299], ["S", "4a", 0.3835, 0.2535, 0.632], ["S", "4a", 0.3836, 0.4171, 0.1302]], "relaxed_in": "r²SCAN+rVV10", "starting_structure": "a calculated one from the Alexandria database"}, "values": {"has_imaginary_modes": null, "highest_frequency_cm-1": 280, "optical_frequencies_at_gamma_cm-1": [16, 17, 18, 18, 22, 22, 30, 30, 31, 32, 88, 88, 89, 91, 92, 135, 137, 137, 158, 162, 170, 207, 216, 221, 234, 238, 249, 250, 264, 267, 268, 274, 279], "frequencies_at_zone_boundary_cm-1": {"q = (1, 0, 0) ≡ (0, 1, 0)": [9, 10, 17, 17, 18, 18, 22, 22, 27, 28, 31, 32, 68, 69, 89, 89, 90, 99, 146, 154, 158, 161, 167, 171, 214, 218, 231, 234, 239, 255, 256, 261, 262, 264, 273, 274], "q = (1/2, 1/2, 1/2)": [10, 10, 17, 17, 20, 22, 23, 23, 26, 26, 28, 30, 75, 76, 86, 86, 89, 98, 156, 157, 159, 159, 165, 171, 219, 226, 233, 235, 246, 247, 253, 256, 261, 264, 269, 274], "q = (1/2, 1/2, 0)": [16, 17, 19, 21, 21, 23, 26, 27, 28, 29, 30, 32, 70, 71, 87, 89, 89, 90, 147, 156, 164, 167, 170, 171, 211, 224, 238, 243, 247, 248, 255, 259, 262, 264, 269, 277], "q = (1, 0, 1/2) ≡ (0, 1, 1/2)": [16, 16, 20, 20, 23, 23, 26, 26, 29, 29, 29, 29, 80, 80, 82, 82, 89, 89, 157, 157, 163, 163, 171, 171, 230, 230, 239, 239, 243, 243, 254, 254, 265, 265, 269, 269], "q = (0, 0, 1/2)": [17, 17, 18, 18, 19, 19, 21, 21, 30, 30, 32, 32, 69, 69, 88, 88, 92, 92, 151, 151, 153, 153, 168, 168, 224, 224, 232, 232, 246, 246, 256, 256, 265, 265, 276, 276]}, "dispersion_cm-1": {"(ζ, 0, 0)": {"ζ = 0": [0, 0, 0, 16, 17, 18, 18, 22, 22, 30, 31, 31, 32, 88, 88, 89, 91, 92, 135, 137, 137, 158, 162, 170, 207, 216, 221, 234, 238, 249, 250, 264, 267, 268, 274, 279], "ζ = 1/2*": [12, 15, 16, 22, 22, 23, 25, 26, 30, 30, 31, 33, 66, 81, 81, 87, 90, 90, 147, 154, 164, 166, 169, 172, 214, 222, 241, 243, 248, 249, 254, 255, 264, 264, 269, 277], "ζ = 1": [9, 10, 17, 17, 18, 18, 22, 22, 27, 28, 31, 32, 68, 69, 89, 89, 90, 99, 146, 154, 158, 161, 167, 171, 214, 218, 231, 234, 239, 255, 256, 261, 262, 264, 273, 274]}, "(0, ζ, 0)": {"ζ = 0": [0, 0, 0, 16, 17, 18, 18, 22, 22, 30, 31, 31, 32, 88, 88, 89, 91, 92, 135, 137, 137, 158, 162, 170, 207, 216, 221, 234, 238, 249, 250, 264, 267, 268, 274, 279], "ζ = 1/2*": [-11, 6, 12, 16, 17, 20, 21, 23, 27, 28, 30, 36, 40, 85, 87, 88, 92, 96, 140, 146, 157, 159, 166, 168, 210, 218, 220, 235, 241, 243, 255, 263, 266, 269, 273, 277], "ζ = 1": [9, 10, 17, 17, 18, 18, 22, 22, 27, 28, 31, 32, 68, 69, 89, 89, 90, 99, 146, 154, 158, 161, 167, 171, 214, 218, 231, 234, 239, 255, 256, 261, 262, 264, 273, 274]}, "(0, 0, ζ)": {"ζ = 0": [0, 0, 0, 16, 17, 18, 18, 22, 22, 30, 31, 31, 32, 88, 88, 89, 91, 92, 135, 137, 137, 158, 162, 170, 207, 216, 221, 234, 238, 249, 250, 264, 267, 268, 274, 279], "ζ = 1/4*": [8, 11, 13, 16, 20, 20, 21, 24, 29, 30, 31, 33, 40, 84, 88, 88, 91, 92, 142, 143, 154, 158, 160, 169, 218, 221, 224, 234, 236, 247, 248, 261, 267, 272, 273, 280], "ζ = 1/2": [17, 17, 18, 18, 19, 19, 21, 21, 30, 30, 32, 32, 69, 69, 88, 88, 92, 92, 151, 151, 153, 153, 168, 168, 224, 224, 232, 232, 246, 246, 256, 256, 265, 265, 276, 276]}}, "density_of_states": {"bin_width_cm-1": 20, "percent_of_modes": [11, 21, 1, 3, 12, 0, 0, 8, 9, 0, 2, 9, 10, 12, 0], "percent_imaginary": 1.2}, "mean_frequency_cm-1": null, "zero_point_energy_meV_per_atom": null, "vibrational_entropy_J_per_K_mol_atoms": null, "isochoric_heat_capacity_J_per_K_mol_atoms": null}, "ground_state": {"method": "r²SCAN+rVV10", "program": "our DFT code", "energy_above_hull_meV_per_atom": 38, "magnetic_order": "none"}, "notes_on_the_results": {"notes": ["It isn't settled whether any mode is imaginary. Although no mode is imaginary at the wavevectors that were calculated, the interpolation makes 1.2% of the modes between them imaginary, down to 18i cm⁻¹. Calculated directly at q = (1/3, 1/3, 1/3), where it gave 16i, the lowest mode is 16 cm⁻¹. The interpolation dips at q = (1/2, 0, 1/4), q = (0, 1/2, 1/4), q = (0, 2/3, 0), q = (1/4, 1/4, 1/8), q = (1/3, 0, −1/2), q = (1/4, 3/4, 1/4) and q = (1/5, 1/5, −1/5) too, where there is no direct result.", "The zone's boundary is listed only where a wave doubles the cell. The softest mode there has 91% of its kinetic energy on Hg, and moves the atoms mostly along b. Hg moves furthest.", "The sums over the modes don't count as values, since they need every mode to be real, which is in doubt. With every imaginary mode, which is 1.2% of all, taken as a real one of the same size, the sums over the zone give a mean frequency of 131 cm⁻¹, a zero-point energy of 24.3 meV per atom, and at 298 K an entropy of 48.2 and a heat capacity of 23.7 J/(K·mol of atoms). The lowest gap in the spectrum runs from 99 to 135 cm⁻¹.", "It's calculated as a metal, without LO–TO splitting, so if the real crystal has a gap, the top of each band of modes may be too low.", "The dispersion's lines are in the reciprocal axes of the conventional cell, and run from Γ up to the wave that doubles the primitive cell. A point with * is interpolated, which is least sure for the lowest branches, and can make a real mode imaginary. Here the interpolation may well make the lowest modes too soft.", "The remaining notes are on the crystal's structure and ground state.", "The ground state's bands, in r²SCAN+rVV10, touch or overlap only slightly, and that functional can close a real gap."]}, "run_times": {"this_property": ["Our DFT code, r²SCAN+rVV10 single point, 291 runs: from 24 s (12 atoms, 192 k-points) to 4.0 min (24 atoms, 252 k-points) on 16 vCPUs (AMD EPYC), summing to 8.9 h.", "phonopy, phonon spectrum and thermal properties from given force constants (12 atoms): 2 s on 4 vCPUs (Intel Xeon).", "phonopy, phonon density of states from given force constants (12 atoms): 2 s on 4 vCPUs (Intel Xeon).", "phonopy, phonon dispersion from given force constants (12 atoms): 2 s on 4 vCPUs (AMD EPYC).", "Together these used 142 vCPU-hours."]}}